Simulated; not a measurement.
{"formula": "Ag5S", "space_group": "Cmmm", "property": "relaxed structure and formation energy", "method": {"name": "r²SCAN", "program": "dft", "known_error": "On alloys and other crystals with few anions or none in our tests, it missed measured formation enthalpies by 0.05 eV per atom and volumes by 1.5% on average. Its competing phases and elements may have used any of our builds. Put on one zero, their energies agreed within 0.13 meV per atom in nine of ten, but about one magnetic run in fifty ended in another state."}, "notes": ["A learned potential took the relaxation's first steps, and DFT finished it. No distortion of lower symmetry was looked for, except any that an order of spins or orbitals brings, so the crystal may be unstable against one.", "The hull is built from a list of measured and predicted phases of these elements, in the same method. Most of those were relaxed by a learned potential and then loosely by DFT, which in a few left the potential's cell as it was.", "In our tests the cohesive energies of 22 transition metals missed by 0.4 eV per atom on average, and a compound carries its elements' errors in proportion.", "The states at the Fermi level are averaged over about 0.1 eV.", "A label such as Ag1 counts that element's sites, in the structure's order.", "The formation energy is relative to fcc Ag and orthorhombic S₈.", "Our list of phases has no other structure of this formula, so none was compared."], "structure": {"cell": {"a": 4.132, "b": 12.606, "c": 4.012}, "sites": [["Ag", "2a", 0, 0, 0], ["Ag", "4i", 0, 0.3305, 0], ["Ag", "4j", 0, 0.168, 0.5], ["S", "2c", 0.5, 0, 0.5]], "relaxed_in": "r²SCAN", "before_relaxation": {"source": "a calculated one from the Alexandria database", "space_group": "Cmmm", "cell": {"a": 4.149, "b": 12.617, "c": 4.092}, "sites": [["Ag", "2a", 0, 0, 0], ["Ag", "4i", 0, 0.3313, 0], ["Ag", "4j", 0, 0.1669, 0.5], ["S", "2c", 0.5, 0, 0.5]]}}, "values": {"formation_energy_eV_per_atom": 0.015, "energy_above_hull_meV_per_atom": 77, "cohesive_energy_eV_per_atom": 2.87, "band_gap_eV": 0.0, "states_at_fermi_level_per_eV_per_atom": 0.2, "unenhanced_sommerfeld_coefficient_mJ_per_K2_per_mol_of_atoms": 0.46, "density_g_per_cm3": 9.08, "volume_Å3_per_atom": 17.41, "magnetic_order": "none", "dimensions_of_bonding": 3, "is_polar": false, "nearest_neighbours_Å": {"Ag–Ag": 2.87, "Ag–S": 2.88}, "neighbours": {"Ag1": "4 S at 2.88 Å and 8 Ag (4 at 2.92 and 4 at 2.97 Å)", "Ag2": "10 Ag at 2.87 to 2.97 Å and 2 S at 2.93 Å", "Ag3": "10 Ag (2 at 2.87, 4 at 2.88 and 4 at 2.92 Å) and 2 S at 2.96 Å", "S": "12 Ag (4 at 2.88, 4 at 2.93 and 4 at 2.96 Å) [SAg₁₂ cuboctahedron]"}, "lowest_mixture_of_other_formulas": [{"formula": "Ag2S", "space_group": "Cmcm", "share_of_atoms": 0.5, "formation_energy_eV_per_atom": -0.125, "structure_is_from": "the Materials Project"}, {"formula": "Ag", "share_of_atoms": 0.5}], "energy_above_that_mixture_meV_per_atom": 77}, "notes_on_the_results": {"notes": ["Through its 4 S, Ag1 shares edges with 12 Ag, and corners with 20 Ag (Ag–S–Ag 118 to 180°). Through their 2 S, Ag2 and Ag3 each share edges with 3 Ag, and corners with 16 Ag (Ag–S–Ag 59 to 180°).", "No lower state came from starting with parallel spins."]}, "run_times": {"relaxation_and_ground_state": ["The learned potential PET-MAD, first guess at the structure, which DFT may not use (6 atoms): 11 s on 4 vCPUs (AMD EPYC).", "r²SCAN single point, 5 runs (6 atoms): from 6 s to 9 s (both of those: 288 k-points, spin-polarised, light settings) on 4 vCPUs (Intel Xeon), summing to 40 s.", "r²SCAN relaxation (6 atoms, 405 k-points, 6 steps): 12 s on 4 vCPUs (Intel Xeon).", "r²SCAN relaxation (6 atoms, 864 k-points, 4 steps): 9 s on 16 vCPUs (Intel Xeon).", "r²SCAN single point with band energies (6 atoms, 400 k-points, bands at 351 k-points): 7 s on 16 vCPUs (Intel Xeon).", "Together these used 8.5 vCPU-minutes."]}}